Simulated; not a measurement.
{"formula": "Hf4MoS", "space_group": "C2/m", "property": "plasma frequency and Fermi velocity", "method": {"name": "r²SCAN", "program": "The DFT code and BoltzTraP2 26.3.1", "known_error": "In our tests on 28 metals, its plasma frequencies missed the measured ones by 13% in the median and were mostly too high, most of all in the magnets Fe and FeSn, at 1.7 and 2.6 times the measured."}, "notes": ["BoltzTraP2 interpolated the bands from 457 irreducible k-points. The sums over the Fermi surface are at 300 K, without spin–orbit coupling. The plasma frequency is Drude's, unscreened. All electrons are taken to have one mean free path λ, which isn't calculated. Correlations that make electrons heavier are left out."], "values": {"plasma_frequency_eV": 3.22, "rms_fermi_velocity_1e5_m_per_s": 3.83, "resistivity_times_mean_free_path_1e-16_ohm_m2": 20.2, "lowest_plasma_frequency_eV": 2.53, "highest_plasma_frequency_eV": 3.66, "resistivity_times_mean_free_path_along_best_axis_1e-16_ohm_m2": 16.2, "resistivity_times_mean_free_path_along_worst_axis_1e-16_ohm_m2": 30.1}, "structure": {"cell": {"a": 11.335, "b": 3.413, "c": 8.121, "beta": 130.24}, "sites": [["Hf", "4i", 0.2611, 0, 0.8577], ["Hf", "4i", 0.4231, 0, 0.6516], ["Mo", "2a", 0, 0, 0], ["S", "2c", 0, 0, 0.5]], "relaxed_in": "r²SCAN", "starting_structure": "a calculated one from the Alexandria database"}, "ground_state": {"method": "r²SCAN", "program": "dft", "energy_above_hull_meV_per_atom": 59, "magnetic_order": "none"}, "notes_on_the_results": {"notes": ["The plasma frequency is 3.66 eV at 17° from c, 3.37 along b and 2.53 at 17° from the normal to the bc plane, with a root mean square of 3.22. On their own k-mesh, these sums have 0.54 states per eV and atom at the Fermi level.", "The resistivity times λ is 16.2 × 10⁻¹⁶ Ω m² at 18° from the normal to the ab plane, 18.7 along b and 30.1 at 18° from a, with a harmonic mean of 20.2."]}, "run_times": {"this_property": ["r²SCAN single point with band energies (6 atoms, 375 k-points, bands at 182 k-points): 20 s on 4 vCPUs (AMD EPYC).", "r²SCAN single point with band energies, 2 runs (6 atoms, 375 k-points): 13 s (bands at 457 k-points) and 16 s (bands at 320 k-points) on 16 vCPUs (AMD EPYC).", "BoltzTraP2, band interpolation and Boltzmann transport, 2 runs (6 atoms, 4 bands): 5 s (182 irreducible k-points) and 6 s (457 irreducible k-points) on 4 vCPUs (AMD EPYC).", "Together these used 9.8 vCPU-minutes."]}}